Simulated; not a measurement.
{"formula": "BaCu2S2", "space_group": "Pnma", "property": "refractive index and optical absorption", "method": {"name": "r²SCAN by independent particles, moved to HSE06's gap, without excitons, local fields, phonons or spin–orbit coupling", "program": "dft", "known_error": "In our tests on 54 crystals with direct gaps over 1.2 eV, it missed the refractive index measured below the gap by 3% on average, while Abbe numbers were about a quarter too high, and absorption near the edge was often only half the measured."}, "notes": ["The onsets share the error of HSE06's gap. In our tests on 80 compounds of Cu or Ag, HSE06 missed the measured gap by 0.35 eV on average, and was usually too narrow.", "Coordinates of k are in the reciprocal axes of the conventional cell.", "The remaining notes are on the crystal's structure and ground state.", "A real form can lie above another if it is made at high pressure or temperature. DFT can also misrank two forms, as r²SCAN puts rutile above anatase, and hcp Co above bcc.", "r²SCAN puts Cu's and Ag's filled d levels too high, so such a compound's gap is typically 0.6 to 1.1 eV too narrow, and can close."], "caution": "Some of these results are doubtful; see the notes after them.", "values": {"refractive_index_at_long_wavelengths": 2.69, "electronic_permittivity": 7.24, "refractive_index_at_589_nm": 3.02, "refractive_index_at_589_nm_by_polarisation": {"along a": 2.88, "along b": 3.04, "along c": 3.12}, "birefringence_at_long_wavelengths": 0.175, "birefringence_at_589_nm": 0.242, "abbe_number": null, "onset_of_direct_absorption_at_1_per_μm_eV": 2.19, "onset_above_band_gap_eV": 0.12, "onset_of_direct_absorption_at_10_per_μm_eV": 2.91, "direct_absorption_at_589_nm_per_μm": 0.39, "efficiency_of_an_ideal_solar_cell_0.5_μm_thick_by_direct_absorption_percent": 18.3}, "structure": {"cell": {"a": 9.238, "b": 4.026, "c": 10.356}, "sites": [["Ba", "4c", 0.2394, 0.25, 0.1759], ["Cu", "4c", 0.0567, 0.25, 0.8858], ["Cu", "4c", 0.0828, 0.25, 0.4561], ["S", "4c", 0.3433, 0.25, 0.4586], ["S", "4c", 0.4814, 0.25, 0.8332]], "relaxed_in": "r²SCAN", "starting_structure": "a measured one from the Crystallography Open Database"}, "ground_state": {"method": "r²SCAN", "program": "dft", "energy_above_hull_meV_per_atom": 9, "magnetic_order": "none"}, "notes_on_the_results": {"notes": ["Every transition is moved up by 0.73 eV, which makes the least direct gap 2.08 eV, as in HSE06. That is also its band gap, to within 0.02 eV.", "The transition across r²SCAN's least direct gap, at a point near k = (0.11, 0, 0), is weak: its Kane energy 2|p|²/m is 0.27 eV, as a mean over polarisations (0.00 along a, 0.81 along b and 0.00 along c). The first transition at that point whose mean Kane energy is 1 eV or more lies 0.81 eV higher.", "Some polarisation reaches 1 per μm at 2.10 eV, and at 2.39 eV all of them do, a spread of 0.29 eV. By axis, it is first reached at 2.39 eV along a, 2.10 eV along b and 2.32 eV along c.", "Up to 9 eV, the mean ε₂, smoothed, has peaks of 8.6 at 4.6 eV and 8.6 at 7.9 eV.", "Light of 589 nm lies above the direct gap, so the index there is the real part of a complex one, which we haven't tested and which can change fast with the wavelength. The mean index rises by 0.2285 from 656 to 486 nm, for an Abbe number of 8.8, which doesn't count, since the crystal absorbs at or near those wavelengths.", "Sunlight (AM1.5G) offers 13.1 mA/cm² above the band gap of 2.07 eV, of which a film 500 nm thick on a mirror, with no reflection at its front, absorbs 11.2. With only the radiative loss of a perfect absorber with that gap, a film's efficiency would be 18.3%.", "The remaining notes are on the crystal's structure and ground state.", "The crystal lies 9 meV per atom above another structure of this formula, one from our own calculations in space group P2_1/c."]}, "run_times": {"this_property": ["HSE06 single point with band energies (20 atoms, 63 k-points, bands at 2 k-points): 83 s on 16 vCPUs (AMD EPYC).", "r²SCAN single point with independent-particle optics, 2 runs (20 atoms, 40 k-points): 29 s (1 k-point for the optics, 48 empty bands) and 10 min (95 empty bands) on 4 vCPUs (AMD EPYC).", "Together these used 66 vCPU-minutes."]}}